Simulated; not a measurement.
{"formula": "ScTaSi2O8", "space_group": "I-4m2", "property": "band gap under pressure", "method": {"name": "r²SCAN, from cells of slightly less and more volume with the shape and atoms relaxed, at 0 K", "program": "dft", "known_error": "In our tests of r²SCAN on nine mostly stiff crystals without moments, the gap's dE/d ln V was on average 1.0 eV from the measured one and its dE/dP 7 meV per GPa, though a soft crystal's error per GPa can be many times that."}, "notes": ["The slopes leave out spin–orbit coupling, which can change them.", "The remaining notes are on the crystal's structure and ground state.", "In a wide-gap oxide of Ti, V, Nb, Ta, Mo or W, the gap in r²SCAN is typically 0 to 15% below the measured edge of absorption, by our tests."], "structure": {"cell": {"a": 6.485, "c": 5.909}, "sites": [["Sc", "2a", 0, 0, 0], ["Ta", "2c", 0, 0.5, 0.25], ["Si", "2b", 0, 0, 0.5], ["Si", "2d", 0, 0.5, 0.75], ["O", "8i", 0.1928, 0, 0.6751], ["O", "8i", 0.3187, 0, 0.0613]], "relaxed_in": "r²SCAN", "starting_structure": "a calculated one from the Alexandria database"}, "values": {"gap_slope_with_pressure_meV_per_GPa": 21.5, "gap_slope_with_log_volume_eV": -5.08, "least_direct_gap_slope_with_log_volume_eV": -6.17, "hydrostatic_bulk_modulus_GPa": 236}, "ground_state": {"method": "r²SCAN", "program": "dft", "energy_above_hull_meV_per_atom": 35, "band_gap_eV": 4.16, "band_gap_with_spin_orbit_eV": 4.15, "magnetic_order": "none"}, "notes_on_the_results": {"notes": ["With 2% less and more volume (steps of 0.02 in ln V), and the shape and atoms relaxed, the pressure changes by +4.96 and −4.50 GPa, which is a bulk modulus of 236 GPa. Each 1% of volume changes a by 0.39% and c by 0.22%.", "The r²SCAN gap changes by +101 meV when squeezed and by −102 meV when stretched, so dE/d ln V is −5.08 eV and dE/dP is 21.5 meV per GPa.", "The least direct gap changes by +124 meV when squeezed and by −123 meV when stretched, so its dE/d ln V is −6.17 eV and its dE/dP is 26.1 meV per GPa."]}, "run_times": {"this_property": ["r²SCAN relaxation in a fixed cell, 5 runs (12 atoms, 7×7×7 k-mesh): from 6 s (2 steps) to 11 s (4 steps) on 16 vCPUs (AMD EPYC), summing to 44 s.", "r²SCAN single point with band energies, 3 runs (12 atoms, 72 k-points, bands at 37 k-points): 7 to 9 s each on 4 vCPUs (AMD EPYC), summing to 24 s.", "Together these used 13 vCPU-minutes."]}}